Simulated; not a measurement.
{"title": "GeHF leaving (*Si)GeHF₂, on Si(111), with one H on each top Si atom", "sort": "elimination of a divalent product", "process": "chemical etching, by neutral molecules or atoms in a vacuum, with no ions, light or solvent", "equation": "(*Si)GeHF₂ → *SiF + GeHF(g)", "notation": "A star marks an atom that is bound to the rest of the solid, a dot a dangling bond, and (g) one molecule or atom in the gas.", "surface": "Si(111), with one H on each top Si atom. In place of one H, a further Ge atom with H, F and F was bound to the surface.", "series": [{"series": "A surface atom hands back one end group and leaves with two (the surface: Si(111), with one H on each top Si atom; the site: 1; the atom's end groups: HF₂; the atom's bonds to the solid: 1; the added atom: Ge)", "what_changes": "the group that moves", "here": "F"}, {"series": "A surface atom hands back one end group and leaves with two (the surface: Si(111), with one H on each top Si atom; the site: 1; the atom's bonds to the solid: 1; the added atom: Ge; the group that moves: F)", "what_changes": "the atom's end groups", "here": "HF₂"}, {"series": "A surface atom hands back one end group and leaves with two (the surface: Si(111), with one H on each top Si atom; the site: 1; the atom's end groups: HX₂; the atom's bonds to the solid: 1; the added atom: Ge; the group that moves: X)", "what_changes": "the halogen X", "here": "F"}], "method": {"slab": "The slab was cut from the bulk crystal, with 3 bilayers and an H-capped back. The lowest bilayer and its H are held. For this record DFT relaxed all but the 27 held atoms of the slab's 75 (GeSi₅₄H₁₈F₂), in a periodic cell of 11.53 by 11.53 Å at 120° (1.15 nm²) that is 25 Å high.", "dft": "Plane-wave PAW DFT, with a cutoff of 570 eV (around which the plane waves fade out), a 2×2 mesh of k-points shifted from Γ by 0.5 and 0.5 of a step, Gaussian smearing of 0.01 eV and a dipole correction. Each gas is one molecule in a box, at the same cutoff. Structures were converged on r²SCAN+rVV10's own forces, to 0.03 eV/Å unless a doubt says otherwise, by our optimiser, in which a learned potential only chooses the next point. Each energy is then a single point with a search for lower electronic states, magnetic ones included. The values in HSE06-D3(BJ), rev-vdW-DF2, RPBE and ωB97M-V are such single points on r²SCAN+rVV10's structures, and not those methods' own minima or saddles. RPBE has no dispersion term, so can put a state that dispersion binds, as it does a large adsorbed molecule, far too high.", "search": "Paths were searched with the potential PET-MAD (PET-MAD-S 1.6, learned from r²SCAN without spin), with D3(BJ) added. From 2 choices of reacting atoms it relaxed 111 poses with the bonds half made, tried to climb from 17 of them to saddles, and drove the bonds from 10 other starts, and found 21 paths, repeats included. 4 of the lowest paths were then tried in DFT. The record gives the lowest, preferring those without side reactions. Each saddle has a negative curvature in DFT, and was followed down on both sides. A lower path, or another reaction altogether, may exist. Beside those counts, a second search from 33 new starts, with another learned potential, offered DFT two further paths. The lowest product was also sought by a second search, from new starts.", "clusters": "A value “on a cluster” is the slab's in ωB97M-V, plus the named method's less ωB97M-V's on H10F2GeSi4, which is cut from each structure around the reacting atoms, with H on its 9 cut bonds. A gas is its own cluster. Those runs are the DFT code's, all-electron and scalar-relativistic, with the functionals in x2c-TZVPPall with added diffuse functions, and with no counterpoise correction. CCSD(T) is on restricted Hartree–Fock orbitals, with a frozen core and frozen natural orbitals, in x2c-TZVPPall, and MP2 adds the step to x2c-QZVPPall with diffuse functions, without extrapolating. Whatever the cluster leaves out, such as most of a molecule's binding by dispersion, stays the hybrid's. As a test of the cut, the change from r²SCAN+rVV10 to ωB97M-V in the barrier differs by 0.03 eV between cluster and slab, or 2% of that value.", "zero_point_terms": "They are harmonic, from the vibrations of 8 atoms at and around the reacting bonds, with all the others held.", "warnings": "The optimiser's points go through the program's interface for dynamics, which can warn of a trajectory's energy whenever the search jumps to an unrelated structure. A real change of electronic state at a given structure shows against its single point, and is then listed as a doubt."}, "known_errors": ["Against seven measured activation energies of eliminations from silanes, halodisilanes and germanes in the gas, r²SCAN+rVV10 with zero-point terms was off by 0.18 eV on average (8%), and missed our mark on the changes between like reactions (0.28 eV off, or about 100% of their mean size). On those molecules ωB97M-V (7%) and CCSD(T) (5%) met our marks. Taking SiF₂, SiCl₂, GeCl₂ or GeBr₂ out of a whole dimer on a perfect (100) terrace needed about twice the energy that their measured desorption temperatures imply (2.1 eV or 93% more, for an assumed prefactor of 10¹⁴ per second), which missed our mark, so a real face probably loses them by another route.", "In a random 44 steps with a whole barrier, a harder search from another seed moved that by a mean 0.04 eV (3%), and lowered no highest saddle by over 0.05 eV, but in two it found only a barrier 0.3 or 0.5 eV (5 or 48%) higher. Of eight with a partial or stray path, it lowered one by 1.05 eV (75% of those barriers' mean). Of 11 with no barrier, it gave a saddle in one. ", "Energies are electronic ones, extrapolated to no smearing, with no zero-point, thermal or entropy terms and no spin–orbit coupling. They hold for this slab and coverage, and the slab's size wasn't varied for this case."], "reacting_bonds": {"mechanism_searched": "The reacting Ge atom hands F to the Si atom below it, and leaves.", "site_and_mechanism": "directly", "bonds_to_form": ["Si46–F74"], "bonds_to_break": ["Ge72–F74", "Ge72–Si46"]}, "outcome": "One saddle was found on the path. After that the new bonds are made, but what leaves had to be dragged off, and fell back when it was let go, so the path's end is no minimum.", "values": [{"quantity": "barrier", "definition": "The energy of the saddle less that of the surface before the step.", "eV": {"r²SCAN+rVV10": 1.3, "CCSD(T) on a cluster": 1.47, "HSE06-D3(BJ)": 1.4, "rev-vdW-DF2": 1.11, "RPBE": 1.22, "ωB97M-V": 1.32}, "agreement": "The slab's 4 methods with dispersion span 0.29 eV, or 22% of r²SCAN+rVV10's value.", "zero_point_term_to_add_eV": {"r²SCAN+rVV10": -0.05}}, {"quantity": "reaction energy", "definition": "The energy of the products apart less that of the surface before the step. It's negative where the step releases energy. The surface after is the lowest of 2 relaxed forms.", "eV": {"r²SCAN+rVV10": 1.26, "CCSD(T) on a cluster": 1.09, "HSE06-D3(BJ)": 1.32, "rev-vdW-DF2": 0.94, "RPBE": 0.58, "ωB97M-V": 1.0}, "agreement": "The slab's 4 methods with dispersion agree on the sign, and span 0.38 eV, or 30% of r²SCAN+rVV10's value. RPBE, without dispersion, has the same sign as r²SCAN+rVV10.", "zero_point_term_to_add_eV": {"r²SCAN+rVV10": -0.08}}], "rate_constants": {"about": "log₁₀ of rates in s⁻¹ over one saddle at one site, by harmonic transition-state theory. Each takes its method's energies, and r²SCAN+rVV10's quantum vibrations of the atoms that the zero-point terms cover, with those under 50 cm⁻¹ raised to that. The spread is that of the methods with dispersion. It isn't the whole error, since tunnelling, other paths, anharmonic motion and the other atoms' entropy are left out. None is given where a barrier is too low for the theory, or from a molecule that the method binds by under 3kT. They haven't been checked against measurements, and aren't rates of growth or etching.", "tables": [{"of": "From the surface before the step over the saddle.", "rates": [{"celsius": 25, "log10_per_second": {"r²SCAN+rVV10": -8.7, "CCSD(T) on a cluster": -11.4, "HSE06-D3(BJ)": -10.4, "rev-vdW-DF2": -5.5, "RPBE": -7.2, "ωB97M-V": -9.0}, "spread_in_decades": 5.9}, {"celsius": 250, "log10_per_second": {"r²SCAN+rVV10": 0.6, "CCSD(T) on a cluster": -0.9, "HSE06-D3(BJ)": -0.3, "rev-vdW-DF2": 2.5, "RPBE": 1.4, "ωB97M-V": 0.4}, "spread_in_decades": 3.4}, {"celsius": 600, "log10_per_second": {"r²SCAN+rVV10": 5.6, "CCSD(T) on a cluster": 4.6, "HSE06-D3(BJ)": 5.0, "rev-vdW-DF2": 6.7, "RPBE": 6.1, "ωB97M-V": 5.5}, "spread_in_decades": 2.1}]}]}, "notes": ["Where two minima follow each other on the path, the saddle between them wasn't located. They can differ in conformation or in bonding.", "A separate search over sites and conformers found no product of this equation alone that lies more than 0.05 eV below this path's."], "states": {"about": "All of these are r²SCAN+rVV10's, unless a key names another method. An atom's number is its place in the cell, and a bonded neighbour is any atom within about 1.3 times the sum of the covalent radii, which at a saddle can be a mere contact. Energies count from the surface before the step, with any arriving gas far away. An imaginary wavenumber is from DFT's curvature along a direction that the optimiser's model gave, so its size is a lower limit. Stiff vibrations are the harmonic ones above 1300 cm⁻¹, of the atoms around the reacting bonds alone. Bader's charges are left out where their basins were doubtful, and on a slab with covalent bonds between like atoms, where their signs can mislead. Löwdin's are on another scale, and are too positive by the electrons that their orbitals miss, as their mean shows. A slab's gap and edges are those of the whole thin slab at its k-points, surface states and underside included, so they aren't the material's own. Those points omit Γ, so they can overstate even the slab's gap, and serve only to compare states. Where a molecule has no bound empty level, its LUMO is a state of its box. The dipole is the whole cell's, and is positive where its positive end is on top.", "in_order": [{"state": "the surface before the step", "is": "a minimum", "energy_eV": 0.0, "lengths_Å": {"Si46–F74": 3.34, "Ge72–F74": 1.74, "Ge72–Si46": 2.37}, "stiff_vibrations_per_cm": [2119], "bonded_neighbours_Å": {"Si46": "Si37 2.34, Si43 2.34, Si45 2.35, Ge72 2.37", "Ge72": "H73 1.53, F75 1.74, F74 1.74, Si46 2.37", "F74": "Ge72 1.74"}, "loewdin_charges_e": {"Si46": 0.0, "Ge72": 1.16, "F74": -0.49, "mean of all atoms": 0.04}, "gap_eV": {"r²SCAN+rVV10": 1.42, "HSE06-D3(BJ)": 1.85}, "band_edges_from_the_vacuum_eV": {"r²SCAN+rVV10": {"highest_filled": -5.49, "lowest_empty": -4.07}, "HSE06-D3(BJ)": {"highest_filled": -5.74, "lowest_empty": -3.89}}, "dipole_e_Å": -0.28}, {"state": "the path's start", "is": "a minimum", "energy_eV": 0.02, "lengths_Å": {"Si46–F74": 3.36, "Ge72–F74": 1.74, "Ge72–Si46": 2.38}}, {"state": "the saddle", "is": "a saddle", "energy_eV": 1.3, "lengths_Å": {"Si46–F74": 2.07, "Ge72–F74": 1.92, "Ge72–Si46": 2.5}, "angles_deg": {"Ge72–F74–Si46": 77, "Ge72–Si46–F74": 49}, "imaginary_wavenumber_per_cm": 214, "stiff_vibrations_per_cm": [1991], "bonded_neighbours_Å": {"Si46": "F74 2.07, Si43 2.34, Si37 2.35, Si45 2.37, Ge72 2.50", "Ge72": "H73 1.55, F75 1.75, F74 1.92, Si46 2.50", "F74": "Ge72 1.92, Si46 2.07"}, "loewdin_charges_e": {"Si46": 0.33, "Ge72": 0.9, "F74": -0.47, "mean of all atoms": 0.04}, "gap_eV": {"r²SCAN+rVV10": 1.42, "HSE06-D3(BJ)": 1.84}, "dipole_e_Å": -0.18}, {"state": "intermediate 1", "is": "a minimum", "energy_eV": 0.78, "lengths_Å": {"Si46–F74": 1.67, "Ge72–F74": 2.27, "Ge72–Si46": 3.62}}, {"state": "the path's end", "is": "no minimum, but the point to which the atoms were dragged", "energy_eV": 1.09, "lengths_Å": {"Si46–F74": 1.63, "Ge72–F74": 3.31, "Ge72–Si46": 4.84}}, {"state": "the surface after the step", "is": "a minimum", "lengths_Å": {"Si46–F74": 1.62}, "bonded_neighbours_Å": {"Si46": "F74 1.62, Si37 2.35, Si45 2.35, Si43 2.35", "F74": "Si46 1.62"}, "loewdin_charges_e": {"Si46": 0.71, "F74": -0.48, "mean of all atoms": 0.04}, "gap_eV": {"r²SCAN+rVV10": 1.41, "HSE06-D3(BJ)": 1.84}, "band_edges_from_the_vacuum_eV": {"r²SCAN+rVV10": {"highest_filled": -5.24, "lowest_empty": -3.82}, "HSE06-D3(BJ)": {"highest_filled": -5.48, "lowest_empty": -3.64}}, "dipole_e_Å": -0.13}, {"state": "the leaving gas", "is": "a molecule of GeHF", "stiff_vibrations_per_cm": [1845], "bonded_neighbours_Å": {"Ge72": "H73 1.60, F75 1.75"}, "loewdin_charges_e": {"Ge72": 0.7, "mean of all atoms": 0.04}, "homo_lumo_gap_eV": {"r²SCAN+rVV10": 2.9, "HSE06-D3(BJ)": 3.7}}]}, "structures": {"about": "Positions in Å of the reacting groups and the atoms that hold them, with the vacuum along +z. The minima and saddles are r²SCAN+rVV10's. The slab is periodic in its plane, so two bonded atoms may be printed a cell apart.", "the path's start": "Si37 5.79 5.55 13.77; Si43 1.91 5.56 13.75; Si45 3.84 2.20 13.78; Si46 3.84 4.44 14.47; Ge72 3.83 4.44 16.85; H73 2.87 5.26 17.72; F74 3.64 2.80 17.39; F75 5.43 4.84 17.41", "the saddle": "Si37 5.78 5.55 13.77; Si43 1.91 5.56 13.76; Si45 3.84 2.23 13.77; Si46 3.83 4.47 14.54; Ge72 3.90 5.42 16.85; H73 2.97 5.56 18.08; F74 3.66 3.57 16.39; F75 5.46 5.29 17.62", "the surface after the step": "Si37 5.77 5.55 13.76; Si43 1.92 5.55 13.77; Si45 3.84 2.21 13.77; Si46 3.85 4.44 14.51; F74 3.85 4.44 16.13"}, "run_times": ["relaxations with the learned potential PET-MAD and D3(BJ) (75 atoms): 39 s on 8 vCPUs (AMD EPYC).", "r²SCAN+rVV10 relaxation, with the learned potential PET-MAD choosing the steps, 8 runs (72 to 75 atoms): 35 to 71 s each on 16 vCPUs (AMD EPYC, AMD EPYC 9755, Intel Xeon).", "r²SCAN+rVV10 single point, with a search for lower electronic states, 12 runs (72 to 75 atoms): 46 to 140 s each on 16 vCPUs (AMD EPYC, Intel Xeon).", "search for the step's paths with the learned potential PET-MAD and D3(BJ) (75 atoms): 583 s on 16 vCPUs (AMD EPYC).", "starts for a second search with the learned potential PET-MAD and D3(BJ) (75 atoms): 129 s on 8 vCPUs (Intel Xeon).", "searches for saddles and their ends with a learned potential, and not DFT (75 atoms): 30 s on one shared H100.", "single points on a second search's paths with the learned potential PET-MAD and D3(BJ) (75 atoms): 24 s on 4 vCPUs (AMD EPYC).", "r²SCAN+rVV10 search for saddles and their ends in the DFT code, with the learned potential PET-MAD choosing the steps (75 atoms): 752 s on 16 vCPUs (AMD EPYC).", "search for the lowest product with the learned potential PET-MAD and D3(BJ) (75 atoms): 63 s on 16 vCPUs (AMD EPYC).", "first guesses at the step's saddles with the learned potential PET-MAD and D3(BJ) (75 atoms): 223 s on 16 vCPUs (AMD EPYC).", "relaxations with a learned potential, and not DFT (72 atoms): 7 s on one shared H100.", "checks of the proposed structures with the learned potential PET-MAD and D3(BJ) (75 atoms): 20 s on 8 vCPUs (AMD EPYC).", "r²SCAN+rVV10 relaxation of a molecule in the DFT code, with the learned potential PET-MAD choosing the steps (3 atoms): 42 s on 8 vCPUs (Intel Xeon).", "r²SCAN+rVV10 single point of a molecule in the DFT code, with a search for lower electronic states (3 atoms): 53 s on 8 vCPUs (Intel Xeon).", "rev-vdW-DF2 single point of a molecule in the DFT code, with a search for lower electronic states (3 atoms): 27 s on 8 vCPUs (Intel Xeon).", "RPBE single point of a molecule in the DFT code, with a search for lower electronic states (3 atoms): 152 s on 8 vCPUs (Intel Xeon).", "HSE06-D3(BJ) single point of a molecule in the DFT code, with a search for lower electronic states (3 atoms): 91 s on 8 vCPUs (Intel Xeon).", "ωB97M-V single point of a molecule in the DFT code, with a search for lower electronic states (3 atoms): 530 s on 8 vCPUs (Intel Xeon).", "rev-vdW-DF2 single point, with a search for lower electronic states (75 atoms): 38 s on 16 vCPUs (AMD EPYC).", "RPBE single point, with a search for lower electronic states (75 atoms): 29 s on 16 vCPUs (AMD EPYC).", "HSE06-D3(BJ) single point, with a search for lower electronic states (75 atoms): 221 s on 16 vCPUs (AMD EPYC).", "ωB97M-V single point, with a search for lower electronic states (75 atoms): 37 s on one H200.", "rev-vdW-DF2 single points on 2 structures in the DFT code, with a search for lower electronic states (75 atoms): 110 s on 16 vCPUs (Intel Xeon).", "RPBE single points on 2 structures in the DFT code, with a search for lower electronic states (75 atoms): 146 s on 16 vCPUs (Intel Xeon).", "HSE06-D3(BJ) single points on 2 structures in the DFT code, with a search for lower electronic states (75 atoms): 699 s on 16 vCPUs (AMD EPYC).", "ωB97M-V single points on 2 structures in the DFT code, with a search for lower electronic states (75 atoms): 6,052 s on 16 vCPUs (Intel Xeon).", "r²SCAN+rVV10 force constants by finite differences in the DFT code, 3 runs (72 to 75 atoms): 175 to 474 s each on 16 vCPUs (AMD EPYC, Intel Xeon).", "r²SCAN+rVV10 force constants by finite differences in the DFT code (3 atoms): 575 s on 8 vCPUs (Intel Xeon).", "single points of a molecule or a capped cluster in HSE06-D3(BJ), ωB97M-V, r²SCAN+rVV10, in a triple-zeta basis, in the DFT code, 4 runs (3 to 17 atoms): 5 to 79 s each on 8 vCPUs (Intel Xeon).", "CCSD(T) of a molecule or a capped cluster in a triple-zeta basis, with MP2 in a quadruple-zeta one, in the DFT code, 2 runs (17 atoms): 61 to 65 s each on 16 vCPUs (Intel Xeon).", "CCSD(T) of a molecule or a capped cluster in a triple-zeta basis, with MP2 in a quadruple-zeta one, in the DFT code, 2 runs (3 to 14 atoms): 6 to 47 s each on 8 vCPUs (Intel Xeon)."]}